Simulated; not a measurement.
{"formula": "NH4FeBr3", "space_group": "P1", "property": "Raman spectrum", "method": {"name": "harmonic modes at Γ, from force constants by displacements in r²SCAN+U+rVV10", "program": "The DFT code, with our own scripts for the modes and their symmetries", "known_error": "In our tests on 11 magnets with a gap, ten of them with a U, half of 62 measured Raman lines were met within 1.2%, and nine in ten within 3.8%."}, "notes": ["Only a few kinds of bond are examined in naming a mode's motion, so it may also stretch others.", "Scattering by magnons is left out.", "The remaining notes are on the crystal's structure and ground state.", "In our tests on five chlorides and bromides, the gap in r²SCAN with a U was up to 1.5 eV too narrow.", "r²SCAN+U+rVV10 can choose the wrong magnetic order, or give one to a crystal that really has none.", "With a U, an order of the d orbitals can distort a crystal far more than it really does."], "caution": "Some of these results are doubtful; see the notes after them.", "values": {"lines_allowed_by_symmetry": 51, "strongest_line_cm-1": null, "strongest_line_percent_of_area": null, "strongest_line_efficiency_1e-9_per_cm_per_sr": null, "total_efficiency_1e-9_per_cm_per_sr": null, "lines": [{"frequency_cm-1": 40, "symmetry": "A", "kinetic_energy_and_motion": "Br 95%"}, {"frequency_cm-1": 56, "symmetry": "A", "kinetic_energy_and_motion": "Br 39%, N 30%, H 30%"}, {"frequency_cm-1": 67, "symmetry": "A", "kinetic_energy_and_motion": "Br 78%"}, {"frequency_cm-1": 70, "symmetry": "A", "kinetic_energy_and_motion": "Br 82%"}, {"frequency_cm-1": 71, "symmetry": "A", "kinetic_energy_and_motion": "Br 95%"}, {"frequency_cm-1": 78, "symmetry": "A", "kinetic_energy_and_motion": "Br 77%"}, {"frequency_cm-1": 82, "symmetry": "A", "kinetic_energy_and_motion": "Br 83%"}, {"frequency_cm-1": 85, "symmetry": "A", "kinetic_energy_and_motion": "Br 59%, Fe 21%"}, {"frequency_cm-1": 89, "symmetry": "A", "kinetic_energy_and_motion": "Br 61%, Fe 34%"}, {"frequency_cm-1": 94, "symmetry": "A", "kinetic_energy_and_motion": "Br 54%, Fe 20%, H 18%"}, {"frequency_cm-1": 102, "symmetry": "A", "kinetic_energy_and_motion": "Br 85%"}, {"frequency_cm-1": 109, "symmetry": "A", "kinetic_energy_and_motion": "Br 62%, H 23%"}, {"frequency_cm-1": 116, "symmetry": "A", "kinetic_energy_and_motion": "Br 86%"}, {"frequency_cm-1": 117, "symmetry": "A", "kinetic_energy_and_motion": "Br 70%, N 19%"}, {"frequency_cm-1": 121, "symmetry": "A", "kinetic_energy_and_motion": "Br 40%, N 38%"}, {"frequency_cm-1": 123, "symmetry": "A", "kinetic_energy_and_motion": "Br 67%, Fe 20%"}, {"frequency_cm-1": 130, "symmetry": "A", "kinetic_energy_and_motion": "Br 42%, Fe 41%; stretches Fe–Br"}, {"frequency_cm-1": 133, "symmetry": "A", "kinetic_energy_and_motion": "Br 31%, Fe 24%, N 23%; stretches Fe–Br"}, {"frequency_cm-1": 140, "symmetry": "A", "kinetic_energy_and_motion": "Fe 58%, Br 23%; stretches Fe–Br"}, {"frequency_cm-1": 142, "symmetry": "A", "kinetic_energy_and_motion": "Br 77%"}, {"frequency_cm-1": 147, "symmetry": "A", "kinetic_energy_and_motion": "N 32%, Br 28%, Fe 25%; stretches Fe–Br"}, {"frequency_cm-1": 148, "symmetry": "A", "kinetic_energy_and_motion": "Fe 34%, N 29%, Br 24%; stretches Fe–Br"}, {"frequency_cm-1": 153, "symmetry": "A", "kinetic_energy_and_motion": "N 42%, H 28%, Br 21%"}, {"frequency_cm-1": 164, "symmetry": "A", "kinetic_energy_and_motion": "H 38%, Br 32%, N 23%"}, {"frequency_cm-1": 169, "symmetry": "A", "kinetic_energy_and_motion": "Br 73%"}, {"frequency_cm-1": 174, "symmetry": "A", "kinetic_energy_and_motion": "N 60%, H 28%; shifts NH₄ groups"}, {"frequency_cm-1": 189, "symmetry": "A", "kinetic_energy_and_motion": "Fe 66%, Br 23%; stretches Fe–Br"}, {"frequency_cm-1": 207, "symmetry": "A", "kinetic_energy_and_motion": "Fe 57%, Br 21%, H 20%; stretches Fe–Br"}, {"frequency_cm-1": 220, "symmetry": "A", "kinetic_energy_and_motion": "H 69%, Fe 19%; turns NH₄ groups"}, {"frequency_cm-1": 230, "symmetry": "A", "kinetic_energy_and_motion": "Fe 60%, H 20%, Br 20%; stretches Fe–Br"}, {"frequency_cm-1": 251, "symmetry": "A", "kinetic_energy_and_motion": "H 94%; turns NH₄ groups"}, {"frequency_cm-1": 253, "symmetry": "A", "kinetic_energy_and_motion": "H 97%; turns NH₄ groups"}, {"frequency_cm-1": 272, "symmetry": "A", "kinetic_energy_and_motion": "H 99%; turns NH₄ groups"}, {"frequency_cm-1": 1418, "symmetry": "A", "kinetic_energy_and_motion": "H 86%; bends NH₄ groups"}, {"frequency_cm-1": 1425, "symmetry": "A", "kinetic_energy_and_motion": "H 86%; bends NH₄ groups"}, {"frequency_cm-1": 1440, "symmetry": "A", "kinetic_energy_and_motion": "H 86%; bends NH₄ groups"}, {"frequency_cm-1": 1447, "symmetry": "A", "kinetic_energy_and_motion": "H 86%; bends NH₄ groups"}, {"frequency_cm-1": 1449, "symmetry": "A", "kinetic_energy_and_motion": "H 86%; bends NH₄ groups"}, {"frequency_cm-1": 1451, "symmetry": "A", "kinetic_energy_and_motion": "H 86%; bends NH₄ groups"}, {"frequency_cm-1": 1684, "symmetry": "A", "kinetic_energy_and_motion": "H 100%; bends NH₄ groups"}, {"frequency_cm-1": 1687, "symmetry": "A", "kinetic_energy_and_motion": "H 100%; bends NH₄ groups"}, {"frequency_cm-1": 1694, "symmetry": "A", "kinetic_energy_and_motion": "H 100%; bends NH₄ groups"}, {"frequency_cm-1": 1698, "symmetry": "A", "kinetic_energy_and_motion": "H 100%; bends NH₄ groups"}, {"frequency_cm-1": 3202, "symmetry": "A", "kinetic_energy_and_motion": "H 97%; stretches N–H"}, {"frequency_cm-1": 3210, "symmetry": "A", "kinetic_energy_and_motion": "H 97%; stretches N–H"}, {"frequency_cm-1": 3258, "symmetry": "A", "kinetic_energy_and_motion": "H 93%; stretches N–H antisymmetrically"}, {"frequency_cm-1": 3268, "symmetry": "A", "kinetic_energy_and_motion": "H 93%; stretches N–H antisymmetrically"}, {"frequency_cm-1": 3318, "symmetry": "A", "kinetic_energy_and_motion": "H 93%; stretches N–H antisymmetrically"}, {"frequency_cm-1": 3332, "symmetry": "A", "kinetic_energy_and_motion": "H 92%; stretches N–H antisymmetrically"}, {"frequency_cm-1": 3412, "symmetry": "A", "kinetic_energy_and_motion": "H 92%; stretches N–H antisymmetrically"}, {"frequency_cm-1": 3443, "symmetry": "A", "kinetic_energy_and_motion": "H 93%; stretches N–H antisymmetrically"}], "optical_modes_by_where_symmetry_allows_them": {"Raman and infrared": "51A"}}, "structure": {"cell": {"a": 6.373, "b": 7.269, "c": 7.359, "alpha": 60.9, "beta": 85.46, "gamma": 83.7}, "sites": [["N", "1a", 0, 0, 0], ["N", "1a", 0.4675, 0.6527, 0.7014], ["H", "1a", 0.0056, 0.1304, 0.8542], ["H", "1a", 0.1313, 0.9839, 0.0795], ["H", "1a", 0.3206, 0.6157, 0.7711], ["H", "1a", 0.4704, 0.6623, 0.5568], ["H", "1a", 0.4975, 0.796, 0.6871], ["H", "1a", 0.5767, 0.5361, 0.7935], ["H", "1a", 0.868, 0.0213, 0.0796], ["H", "1a", 0.9936, 0.8648, 0.9881], ["Fe", "1a", 0.2465, 0.326, 0.3556], ["Fe", "1a", 0.7477, 0.3227, 0.3572], ["Br", "1a", 0.0045, 0.5195, 0.0212], ["Br", "1a", 0.0393, 0.0006, 0.4798], ["Br", "1a", 0.4572, 0.6535, 0.226], ["Br", "1a", 0.4917, 0.1315, 0.684], ["Br", "1a", 0.5459, 0.185, 0.1629], ["Br", "1a", 0.9493, 0.4705, 0.5417]], "relaxed_in": "r²SCAN+U+rVV10 (U = 2.5 eV on Fe)", "starting_structure": "a calculated one from the Materials Project"}, "ground_state": {"method": "r²SCAN+U+rVV10", "program": "dft", "energy_above_hull_meV_per_atom": 5, "magnetic_order": "antiferromagnetic"}, "notes_on_the_results": {"notes": ["The lines' areas aren't calculated. The DFT code gives a magnet's only in a GGA, and in PBEsol without a U this one has no gap, or almost none.", "In its harmonic spectrum, by frozen waves, a mode at Γ or on the zone's boundary is too soft, beside the calculation's noise, to be sure of its frequency or that it's real.", "The remaining notes are on the crystal's structure and ground state.", "The crystal's relaxation began in space group P6_3 with 18 atoms in the primitive cell, and didn't keep that symmetry."]}, "run_times": {"this_property": ["r²SCAN+U+rVV10 finite-difference Γ-point phonons with their ground state (36 atoms, 16 k-points, spin-polarised): 56 min on 16 vCPUs (AMD EPYC).", "PBEsol single point (36 atoms, 16 k-points, spin-polarised): 27 s on 16 vCPUs (Intel Xeon).", "Together these used 15 vCPU-hours."]}}